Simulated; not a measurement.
{"series": "Core levels after adsorption of GaMe3 on monoclinic ZrO₂(-111)", "what_changes": "how the surface is ended", "about": "These values are gathered from the members' own records, and the series may have further members that aren't given here. A pair of members is compared in the methods that have both. The methods disagree on it if two put it in opposite orders, each by more than any stated margin, and it's otherwise too close to tell if one is within that margin. Signs are counted likewise. A percentage is null where the mean size is within the margin. Agreement between methods doesn't show that they're right.", "quantities": [{"quantity": "Ga 2p3/2 binding energy from the clean face's vacuum level, in eV", "methods_and_checks": ["Plane-wave PAW DFT in VASP 6.6.1, as the difference of total energies with and without a core hole, corrected on a surface for the hole's periodic images. Each functional takes the same structure, which r²SCAN+rVV10 in our DFT code relaxed, mostly from a learned potential's proposal. Each element's binding energies are tied to one measured line, so the functionals' agreement on their size shows little, and it's their changes between members that test them. The runs have a frozen core, and on our test molecules r²SCAN's 2p shifts of Al, Si, P and S were on average 6 to 7% larger than all-electron PySCF's, by up to 0.6 eV, and some metals' were off by as large a share or more. A small shift whose initial- and final-state parts nearly cancel can be off by a larger one. A member with unlike atoms of an element gives the sort that its note names. Unless the quantity names an element, that atom can be of another element from one member to the next, as the one that binds comes first. Outside metals each face has its own zero, its vacuum level, so a change of binding energy between faces includes that of their potentials, and spectra wouldn't show it as it stands. Members can differ in their site and coverage, and their own records have the known errors."], "members": [{"member": "bare monoclinic ZrO₂(-111)", "note": "2p3/2 of Ga in GaMe3, bonded to 3 C, and to O of the surface; its sort is unchecked against measurements", "r²SCAN": 1121.54, "HSE06": 1121.57, "PBEsol": 1121.43}, {"member": "hydroxylated monoclinic ZrO₂(-111), with 4.5 bridging OH per nm²", "note": "2p3/2 of Ga in GaMe3, bonded to 3 C, and to O of the surface; its sort is unchecked against measurements", "r²SCAN": 1120.69, "HSE06": 1120.69, "PBEsol": 1120.58}], "agreement": {"margin": 0.1, "all methods": {"on_each_member's_sign": {"agree": 2, "disagree": 0}, "on_each_pair's_order": {"agree": 1, "disagree": 0}}, "HSE06 against r²SCAN": {"on_each_member's_sign": {"agree": 2, "disagree": 0}, "on_each_pair's_order": {"agree": 1, "disagree": 0}, "mean_difference": 0.015, "mean_absolute_difference_as_percent_of_the_mean_size": 0.0, "mean_absolute_difference_in_changes_between_members_as_percent_of_their_mean_size": 3.5}, "PBEsol against r²SCAN": {"on_each_member's_sign": {"agree": 2, "disagree": 0}, "on_each_pair's_order": {"agree": 1, "disagree": 0}, "mean_difference": -0.11, "mean_absolute_difference_as_percent_of_the_mean_size": 0.0, "mean_absolute_difference_in_changes_between_members_as_percent_of_their_mean_size": 0.0}}}, {"quantity": "shift from free GaMe3's Ga bonded to 3 C, in eV", "methods_and_checks": ["Plane-wave PAW DFT in VASP 6.6.1, as the difference of total energies with and without a core hole, corrected on a surface for the hole's periodic images. Each functional takes the same structure, which r²SCAN+rVV10 in our DFT code relaxed, mostly from a learned potential's proposal. Each element's binding energies are tied to one measured line, so the functionals' agreement on their size shows little, and it's their changes between members that test them. The runs have a frozen core, and on our test molecules r²SCAN's 2p shifts of Al, Si, P and S were on average 6 to 7% larger than all-electron PySCF's, by up to 0.6 eV, and some metals' were off by as large a share or more. A small shift whose initial- and final-state parts nearly cancel can be off by a larger one. A member with unlike atoms of an element gives the sort that its note names. Unless the quantity names an element, that atom can be of another element from one member to the next, as the one that binds comes first. Outside metals each face has its own zero, its vacuum level, so a change of binding energy between faces includes that of their potentials, and spectra wouldn't show it as it stands. Members can differ in their site and coverage, and their own records have the known errors."], "members": [{"member": "bare monoclinic ZrO₂(-111)", "note": "2p3/2 of Ga in GaMe3, bonded to 3 C, and to O of the surface; counted from free GaMe3's Ga bonded to 3 C; its sort is unchecked against measurements", "r²SCAN": -1.61, "HSE06": -1.59, "PBEsol": -1.64}, {"member": "hydroxylated monoclinic ZrO₂(-111), with 4.5 bridging OH per nm²", "note": "2p3/2 of Ga in GaMe3, bonded to 3 C, and to O of the surface; counted from free GaMe3's Ga bonded to 3 C; its sort is unchecked against measurements", "r²SCAN": -2.47, "HSE06": -2.47, "PBEsol": -2.5}], "agreement": {"margin": 0.1, "all methods": {"on_each_member's_sign": {"agree": 2, "disagree": 0}, "on_each_pair's_order": {"agree": 1, "disagree": 0}}, "HSE06 against r²SCAN": {"on_each_member's_sign": {"agree": 2, "disagree": 0}, "on_each_pair's_order": {"agree": 1, "disagree": 0}, "mean_difference": 0.01, "mean_absolute_difference_as_percent_of_the_mean_size": 0.5, "mean_absolute_difference_in_changes_between_members_as_percent_of_their_mean_size": 2.3}, "PBEsol against r²SCAN": {"on_each_member's_sign": {"agree": 2, "disagree": 0}, "on_each_pair's_order": {"agree": 1, "disagree": 0}, "mean_difference": -0.03, "mean_absolute_difference_as_percent_of_the_mean_size": 1.5, "mean_absolute_difference_in_changes_between_members_as_percent_of_their_mean_size": 0.0}}}, {"quantity": "C 1s binding energy from the clean face's vacuum level, in eV", "methods_and_checks": ["Plane-wave PAW DFT in VASP 6.6.1, as the difference of total energies with and without a core hole, corrected on a surface for the hole's periodic images. Each functional takes the same structure, which r²SCAN+rVV10 in our DFT code relaxed, mostly from a learned potential's proposal. Each element's binding energies are tied to one measured line, so the functionals' agreement on their size shows little, and it's their changes between members that test them. The runs have a frozen core, and on our test molecules r²SCAN's 2p shifts of Al, Si, P and S were on average 6 to 7% larger than all-electron PySCF's, by up to 0.6 eV, and some metals' were off by as large a share or more. A small shift whose initial- and final-state parts nearly cancel can be off by a larger one. A member with unlike atoms of an element gives the sort that its note names. Unless the quantity names an element, that atom can be of another element from one member to the next, as the one that binds comes first. Outside metals each face has its own zero, its vacuum level, so a change of binding energy between faces includes that of their potentials, and spectra wouldn't show it as it stands. Members can differ in their site and coverage, and their own records have the known errors."], "members": [{"member": "bare monoclinic ZrO₂(-111)", "note": "1s of C in GaMe3, bonded to 3 H and Ga, and to Zr of the surface; its sort is unchecked against measurements", "r²SCAN": 288.54, "HSE06": 288.58, "PBEsol": 288.61}, {"member": "hydroxylated monoclinic ZrO₂(-111), with 4.5 bridging OH per nm²", "note": "1s of C in GaMe3, bonded to 3 H and Ga; the mean of 1 at 287.86 and 2 at 287.84 in r²SCAN; its sort is unchecked against measurements", "r²SCAN": 287.84, "HSE06": 287.87, "PBEsol": 287.92}], "agreement": {"margin": 0.1, "all methods": {"on_each_member's_sign": {"agree": 2, "disagree": 0}, "on_each_pair's_order": {"agree": 1, "disagree": 0}}, "HSE06 against r²SCAN": {"on_each_member's_sign": {"agree": 2, "disagree": 0}, "on_each_pair's_order": {"agree": 1, "disagree": 0}, "mean_difference": 0.035, "mean_absolute_difference_as_percent_of_the_mean_size": 0.0, "mean_absolute_difference_in_changes_between_members_as_percent_of_their_mean_size": 1.4}, "PBEsol against r²SCAN": {"on_each_member's_sign": {"agree": 2, "disagree": 0}, "on_each_pair's_order": {"agree": 1, "disagree": 0}, "mean_difference": 0.075, "mean_absolute_difference_as_percent_of_the_mean_size": 0.0, "mean_absolute_difference_in_changes_between_members_as_percent_of_their_mean_size": 1.4}}}, {"quantity": "shift from free GaMe3's C bonded to 3 H and Ga, in eV", "methods_and_checks": ["Plane-wave PAW DFT in VASP 6.6.1, as the difference of total energies with and without a core hole, corrected on a surface for the hole's periodic images. Each functional takes the same structure, which r²SCAN+rVV10 in our DFT code relaxed, mostly from a learned potential's proposal. Each element's binding energies are tied to one measured line, so the functionals' agreement on their size shows little, and it's their changes between members that test them. The runs have a frozen core, and on our test molecules r²SCAN's 2p shifts of Al, Si, P and S were on average 6 to 7% larger than all-electron PySCF's, by up to 0.6 eV, and some metals' were off by as large a share or more. A small shift whose initial- and final-state parts nearly cancel can be off by a larger one. A member with unlike atoms of an element gives the sort that its note names. Unless the quantity names an element, that atom can be of another element from one member to the next, as the one that binds comes first. Outside metals each face has its own zero, its vacuum level, so a change of binding energy between faces includes that of their potentials, and spectra wouldn't show it as it stands. Members can differ in their site and coverage, and their own records have the known errors."], "members": [{"member": "bare monoclinic ZrO₂(-111)", "note": "1s of C in GaMe3, bonded to 3 H and Ga, and to Zr of the surface; counted from free GaMe3's C bonded to 3 H and Ga; its sort is unchecked against measurements", "r²SCAN": -1.04, "HSE06": -1.02, "PBEsol": -1.06}, {"member": "hydroxylated monoclinic ZrO₂(-111), with 4.5 bridging OH per nm²", "note": "1s of C in GaMe3, bonded to 3 H and Ga; the mean of 1 at -1.72 and 2 at -1.74 in r²SCAN; counted from free GaMe3's C bonded to 3 H and Ga; its sort is unchecked against measurements", "r²SCAN": -1.73, "HSE06": -1.73, "PBEsol": -1.76}], "agreement": {"margin": 0.1, "all methods": {"on_each_member's_sign": {"agree": 2, "disagree": 0}, "on_each_pair's_order": {"agree": 1, "disagree": 0}}, "HSE06 against r²SCAN": {"on_each_member's_sign": {"agree": 2, "disagree": 0}, "on_each_pair's_order": {"agree": 1, "disagree": 0}, "mean_difference": 0.01, "mean_absolute_difference_as_percent_of_the_mean_size": 0.7, "mean_absolute_difference_in_changes_between_members_as_percent_of_their_mean_size": 2.9}, "PBEsol against r²SCAN": {"on_each_member's_sign": {"agree": 2, "disagree": 0}, "on_each_pair's_order": {"agree": 1, "disagree": 0}, "mean_difference": -0.025, "mean_absolute_difference_as_percent_of_the_mean_size": 1.8, "mean_absolute_difference_in_changes_between_members_as_percent_of_their_mean_size": 1.4}}}, {"quantity": "shift from the substrate's own line, of a surface atom that the species has changed, in eV", "methods_and_checks": ["Plane-wave PAW DFT in VASP 6.6.1, as the difference of total energies with and without a core hole, corrected on a surface for the hole's periodic images. Each functional takes the same structure, which r²SCAN+rVV10 in our DFT code relaxed, mostly from a learned potential's proposal. Each element's binding energies are tied to one measured line, so the functionals' agreement on their size shows little, and it's their changes between members that test them. The runs have a frozen core, and on our test molecules r²SCAN's 2p shifts of Al, Si, P and S were on average 6 to 7% larger than all-electron PySCF's, by up to 0.6 eV, and some metals' were off by as large a share or more. A small shift whose initial- and final-state parts nearly cancel can be off by a larger one. A member with unlike atoms of an element gives the sort that its note names. Unless the quantity names an element, that atom can be of another element from one member to the next, as the one that binds comes first. Outside metals each face has its own zero, its vacuum level, so a change of binding energy between faces includes that of their potentials, and spectra wouldn't show it as it stands. Members can differ in their site and coverage, and their own records have the known errors."], "members": [{"member": "bare monoclinic ZrO₂(-111)", "note": "3d5/2 of surface Zr bonded to 6 O, and to C of the species; its sort is unchecked against measurements", "r²SCAN": 0.18, "HSE06": 0.22, "PBEsol": 0.16}, {"member": "hydroxylated monoclinic ZrO₂(-111), with 4.5 bridging OH per nm²", "note": "1s of surface O bonded to H and Zr, and to Ga of the species; its sort is unchecked against measurements", "r²SCAN": 1.48, "HSE06": 1.46, "PBEsol": 1.33}], "agreement": {"margin": 0.1, "all methods": {"on_each_member's_sign": {"agree": 2, "disagree": 0}, "on_each_pair's_order": {"agree": 1, "disagree": 0}}, "HSE06 against r²SCAN": {"on_each_member's_sign": {"agree": 2, "disagree": 0}, "on_each_pair's_order": {"agree": 1, "disagree": 0}, "mean_difference": 0.01, "mean_absolute_difference_as_percent_of_the_mean_size": 3.6, "mean_absolute_difference_in_changes_between_members_as_percent_of_their_mean_size": 4.6}, "PBEsol against r²SCAN": {"on_each_member's_sign": {"agree": 2, "disagree": 0}, "on_each_pair's_order": {"agree": 1, "disagree": 0}, "mean_difference": -0.085, "mean_absolute_difference_as_percent_of_the_mean_size": 10.2, "mean_absolute_difference_in_changes_between_members_as_percent_of_their_mean_size": 10.0}}}]}